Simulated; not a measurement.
{"formula": "SrSc2S3", "space_group": "P-3m1", "property": "optical response and colour of a metal", "method": {"name": "r²SCAN", "program": "dft", "known_error": "In our tests on 21 metals, its reflectance near 633 nm missed the measured one by 4 percentage points in the median, but by 19 to 28 in copper, TiN and AuAl₂, and in an earlier test by 38 in VN."}, "notes": ["The spectrum is that of independent particles, without local fields or spin–orbit coupling. The free electrons' damping isn't calculated, but taken as 0.1 eV. The transitions between bands are smeared by 0.1 eV, and their lifetimes, which would smooth peaks and dips, are left out.", "A reflectance is a flat surface's at normal incidence, and the colour is that of its mirror reflection in daylight. They and ε are means over polarisations. The film is free-standing and has that mean ε, and the sunlight is AM1.5G. The sphere is far smaller than the wavelength, and a value for a range is a mean over photon energy. The dip is the lowest clear local minimum from 390 to 750 nm, and its place is only rough.", "The lowest plasmon is taken as the first energy at which ε₁ rises through zero with an ε₂ under 2, or under 5 if that zero is sharp. The strongest peak of energy loss can lie far higher."], "structure": {"cell": {"a": 3.847, "c": 9.536}, "sites": [["Sr", "1a", 0, 0, 0], ["Sc", "2d", "1/3", "2/3", 0.3557], ["S", "1b", 0, 0, 0.5], ["S", "2d", "1/3", "2/3", 0.8022]], "relaxed_in": "r²SCAN", "starting_structure": "a calculated one from the Open Quantum Materials Database"}, "values": {"unscreened_plasma_energy_of_free_electrons_eV": 3.22, "least_unscreened_plasma_energy_over_polarisations_eV": 1.46, "polarisation_of_plasmon_and_onset": "across c", "lowest_plasmon_eV": 2.28, "interband_onset_eV": null, "width_of_clear_window_above_plasmon_eV": 1.78, "reflectance_percent": {"450 nm": 5, "550 nm": 36, "633 nm": 65, "650 nm": 67}, "permittivity_at_633_nm": {"ε1": -4.0, "ε2": 2.3}, "dip_in_reflectance": {"wavelength_nm": 440, "reflectance_percent": 5}, "interband_ε2": {"0.5 eV": 9.0, "0.75 eV": 3.8, "1 eV": 40, "1.25 eV": 18, "1.5 eV": 7.4, "2 eV": 2.0, "3 eV": 0.68, "5 eV": 6.3}, "plasmonic_quality_−ε1/ε2_at_633_nm": 1.7, "colour_CIELAB": {"L*": 69, "a*": 15, "b*": 61, "C*": 63}, "sunlight_absorbed_by_an_opaque_piece_percent": 44, "daylight_through_a_10_nm_film_percent": 84, "width_of_hyperbolic_range_eV": 0.56, "absorption_of_a_small_sphere_in_water_um2_per_um3": {"400 to 700 nm": 34, "700 to 1350 nm": 13}, "mean_interband_ε2_from_800_to_2500_nm": 16}, "ground_state": {"method": "r²SCAN", "program": "dft", "energy_above_hull_meV_per_atom": 67, "magnetic_order": "none"}, "notes_on_the_results": {"notes": ["The free electrons' plasma energy is 3.22 eV (3.8 across c and 1.5 along c). The plasmon is given for light polarised across c, where the crystal conducts best. With the transitions between bands, the lowest plasmon lies at 2.28 eV, where that polarisation's ε₁ rises through zero and ε₂, with the free electrons' part, is 1.0. By axis, the lowest plasmons are: 2.28 eV across c and 2.63 eV (a zero at 0.30 eV is too damped) along c.", "Up to 8 eV, the mean ε₂ of the transitions between bands has a local peak of 41 at 1.1 eV. For light polarised across c, the ε₂ of the transitions between bands is already over 1 at 0.3 eV, the lowest energy that is looked at, so no onset is given. But it falls under 1 higher up. Counting only energies below 5 eV, it stays there longest from 2.17 eV, and that stretch ends at 4.06 eV. It stays under 1 from the plasmon up to 4.06 eV, which is a clear window of 1.78 eV.", "At 633 nm, by axis, ε is −2.4 + 1.6i across c and −7.1 + 3.9i along c. Depending on the polarisation, it reflects 60% across c and 73% along c, a contrast of 13 points.", "Between 0.5 and 5 eV, a small sphere of it in water absorbs with its most prominent peak at 1.89 eV, where its cross-section for each volume is 79 μm² per μm³ and ε is −3.1 + 1.8i for the polarisation that absorbs most. The sphere's plasmon needs ε₁ near −3.5 and a small ε₂.", "From 0.35 eV to 0.91 eV the crystal is hyperbolic: ε₁ is negative for one polarisation and positive for another, and in both larger in size than ε₂. The loss matters least at 0.64 eV, where ε is −44 + 11i across c and 29 + 1.7i along c. Its lower end is set by the positive ε₁, and just beyond it ε is 5.9 + 7.4i along c. Its upper end is set by the negative ε₁, and just beyond it ε is −11 + 11i across c."]}, "run_times": {"this_property": ["r²SCAN single point with independent-particle optics (6 atoms, 605 k-points, 77 bands, k·p interpolation between the k-points): 40 s on 4 vCPUs (AMD EPYC)."]}}